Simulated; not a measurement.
{"formula": "Al4SiC4", "space_group": "P6_3mc", "property": "quasiparticle band gap", "method": {"name": "G₀W₀ from r²SCAN, without phonons or spin–orbit coupling", "program": "dft", "known_error": "In our tests on 44 semiconductors without heavy atoms, none an oxide, G₀W₀ from r²SCAN missed the measured band gap by 0.15 eV on average, and was more often too wide."}, "notes": ["Those differ slightly, which adds to the error of any difference between the runs, and can by itself fail a check.", "The DFT code gives the quasiparticle levels, and our own scripts extrapolate them in plane waves and k-points and interpolate them onto a denser mesh of k-points."], "caution": "The crystal's structure or ground state is in some doubt; see the notes after the results.", "structure": {"cell": {"a": 3.276, "c": 21.689}, "sites": [["Al", "2a", 0, 0, 0], ["Al", "2b", "1/3", "2/3", 0.0849], ["Al", "2b", "1/3", "2/3", 0.3035], ["Al", "2b", "1/3", "2/3", 0.8956], ["Si", "2a", 0, 0, 0.1858], ["C", "2a", 0, 0, 0.1], ["C", "2a", 0, 0, 0.3488], ["C", "2b", "1/3", "2/3", 0.2132], ["C", "2b", "1/3", "2/3", 0.9836]], "relaxed_in": "r²SCAN", "starting_structure": "a measured one from the Crystallography Open Database"}, "values": {"band_gap_eV": 2.21, "gap_type": "indirect", "valence_top_at": "Γ", "conduction_bottom_at": "M", "least_direct_gap_eV": 2.92, "least_direct_gap_at": "M", "numerical_error_eV": 0.07, "quasiparticle_weight_at_valence_top": 0.79, "quasiparticle_weight_at_conduction_bottom": 0.81, "gap_between_the_same_states_in_r²SCAN_eV": 1.47, "gap_between_the_same_states_with_bare_exchange_eV": 7.8}, "measured": ["The measured band gap is about 2.5 eV, an indirect gap, at an unstated temperature, by spectroscopic ellipsometry, on a polycrystal, taken here to be of the form with space group P6_3mc (Pedesseau et al., arXiv:1507.06735, 2015).", "The measured least direct gap is about 3.2 eV, at an unstated temperature, by spectroscopic ellipsometry, on a polycrystal (Pedesseau et al., arXiv:1507.06735, 2015).", "A measured gap includes the effects of vibrations and of spin–orbit coupling, which usually narrow it, and an optical one is lower again by the exciton's binding. Where the gap is indirect, a value that isn't said to be direct or indirect may be the lowest direct gap.", "Measured: band gap 2.5 eV (hexagonal wurtzite-type Al4SiC4, phase modulated spectroscopic ellipsometry).", "Measured: smallest direct gap 3.2 eV (hexagonal wurtzite-type Al4SiC4, phase modulated spectroscopic ellipsometry)."], "ground_state": {"method": "r²SCAN", "program": "dft", "energy_above_hull_meV_per_atom": 51, "band_gap_eV": 1.47, "magnetic_order": "none"}, "notes_on_the_results": {"notes": ["On 162 k-points, with the screening and the empty bands cut off at 100 eV, G₀W₀'s gap is an unconverged 1.89 eV. Extrapolating the mesh, from 96 and 162 points, changes that by 0.00 eV. Extrapolating the basis, by runs with harder PAW files and cutoffs of up to 260 eV on a coarser mesh, and by a remainder that is fitted to higher cutoffs in small cells, changes it by +0.32 eV. An edge lies between the mesh's points, where the correction is interpolated. The numerical error is about ±0.07 eV, mostly from the basis.", "The remaining notes are on the crystal's structure and ground state.", "Learned potentials relaxed some other structures of this formula and put them higher, and DFT didn't calculate them, so one may still be lower."]}, "run_times": {"this_property": ["G₀W₀@r²SCAN quasiparticle energies with their ground state, 2 runs (18 atoms, 490 bands, 100 eV screening cutoff): 51 s (96 k-points) and 80 s (162 k-points) on 16 vCPUs (AMD EPYC).", "G₀W₀@r²SCAN quasiparticle energies with their ground state (18 atoms, 16 k-points, 490 bands, 100 eV screening cutoff): 17 s on 4 vCPUs (AMD EPYC).", "G₀W₀@r²SCAN quasiparticle energies with their ground state (18 atoms, 16 k-points, 556 bands, 105 eV screening cutoff): 2.4 min on 4 vCPUs (AMD EPYC).", "G₀W₀@r²SCAN quasiparticle energies with their ground state, 2 runs (18 atoms, 16 k-points): 3.9 min (1,034 bands, 165 eV screening cutoff) and 16 min (1,983 bands, 260 eV screening cutoff) on 16 vCPUs (AMD EPYC).", "r²SCAN single point with band energies (18 atoms, 98 k-points, bands at 34 k-points): 12 s on 4 vCPUs (AMD EPYC).", "Together these used 6.2 vCPU-hours."]}}